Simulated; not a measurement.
{"formula": "Bi4Se3S3", "space_group": "Pmc2_1", "property": "point defect", "of": {"defect": "N on S's site", "site": ["S", "2a", 0, 0.3075, 0.8651]}, "method": {"name": "HSE06 supercell at one k-point, with the atoms held where r²SCAN+rVV10 left them after a search in PBEsol, and corrected for its size", "program": "VASP 6.6.1, with our DFT code for the band gap and the permittivities, and pydefect 0.10.1 for the correction", "known_error": "Only two deep acceptors' levels were checked, which were 0.06 and 0.13 eV deeper than measured."}, "notes": ["Charges from +3 to −1 were calculated, in a supercell of 60 atoms whose images lie 11.3 Å apart. There, at one mean-value k-point, away from Γ, VASP relaxed 19 defect structures with PBEsol, and then, with r²SCAN+rVV10, the best at each charge that the defect held. A relaxation stops, often at its first step in the second functional, once it is predicted to gain under 4 meV more in the first or 8 meV in the second, and that gain is counted. One that runs out of steps may have up to 50 meV left. The size correction (after Kumagai and Oba) uses a static permittivity of 20 to 107 by axis. Of three sites it is on the one that is lowest at a charge of −1, by 0.01 and 0.03 eV in PBEsol. Its other charges were started only there, and on another site its levels may differ.", "The remaining notes are on the crystal's structure and ground state.", "Without spin–orbit coupling, the gap in r²SCAN+rVV10 of a compound of Pb, Bi or Po can be far wider than the real one, as it is in PbTe and Bi₂Te₃.", "With spin–orbit coupling a gap in r²SCAN+rVV10 is usually too narrow, so it needn't be nearer the real one than the gap without."], "caution": "Some of these results are doubtful; see the notes after them.", "values": {"host_band_gap_eV": 1.68, "stable_charges": [3, 1, -1], "further_charges_may_be_stable": true, "transition_levels": [{"charges": "+3/+1", "above_valence_band_eV": 0.67, "below_conduction_band_eV": 1.01}, {"charges": "+1/-1", "above_valence_band_eV": 0.77, "below_conduction_band_eV": 0.91}]}, "structure": {"cell": {"a": 4.062, "b": 11.312, "c": 11.572}, "sites": [["Bi", "2a", 0, 0.0877, 0], ["Bi", "2a", 0, 0.2911, 0.3265], ["Bi", "2b", 0.5, 0.2114, 0.6505], ["Bi", "2b", 0.5, 0.4215, 0.9702], ["Se", "2a", 0, 0.0469, 0.7099], ["Se", "2a", 0, 0.3846, 0.5433], ["Se", "2b", 0.5, 0.1177, 0.4337], ["S", "2a", 0, 0.3075, 0.8651], ["S", "2b", 0.5, 0.1991, 0.1063], ["S", "2b", 0.5, 0.4456, 0.2738]], "relaxed_in": "r²SCAN+rVV10", "starting_structure": "a calculated one from the Materials Project"}, "ground_state": {"method": "r²SCAN+rVV10", "program": "our DFT code", "energy_above_hull_meV_per_atom": 11, "magnetic_order": "none"}, "notes_on_the_results": {"notes": ["VASP then ran HSE06 on four of the defect's structures and on the perfect cell, with the atoms held. Those are the states that were stable in r²SCAN or might become so, and the hybrid hasn't tested any other charge. The valence-band top is the perfect cell's highest level, moved by r²SCAN's step from its k-point to the true top, and the gap of 1.7 eV is HSE06's by our DFT code. These values leave out spin–orbit coupling, which narrows the ground state's gap by 0.51 eV.", "As the Fermi level rises through the gap, the defect's charge goes from +3 to +1, then −1. (+3/+1) lies 0.67 eV above the valence-band top and 1.01 eV below the conduction-band bottom. It takes more than one electron at once, but there the charge +2 lies 0.05 eV higher, so near that a negative U isn't shown. (+1/−1) lies 0.77 eV above the valence-band top and 0.91 eV below the conduction-band bottom. It takes more than one electron at once (negative U), and there the charge 0 lies 0.77 eV higher by a hydrogen-like estimate.", "Counting from the valence-band top, the study from r²SCAN+rVV10's energies, in the same gap, has (+3/−1) at 0.63 eV.", "At a charge of −1, it has 3 Bi at 2.24 Å, where S had 3 Bi at 2.70 to 2.94 Å, and lies 0.5 Å off the site. At a charge of +1, it has 1 S at 1.69 Å and 2 Bi at 2.27 to 2.31 Å, where S had 3 Bi at 2.70 to 2.94 Å (of which 1 Bi is now 3.96 Å away), and lies 2.2 Å off the site. At a charge of +3, with two unpaired electrons and 73% of the atoms' spin on one N and one S, it has 1 S at 1.59 Å and 2 Bi at 2.48 to 2.61 Å, where S had 3 Bi at 2.70 to 2.94 Å (of which 1 Bi is now 4.14 Å away), and lies 2.4 Å off the site.", "At a charge of +3, HSE06 leaves a force of 1.0 eV/Å, net of any in the perfect cell, on an atom, so that state might gain up to some tenths of an eV by relaxing.", "Each charge's spin was chosen at a k-point that splits degenerate levels, and in PBEsol unless another came close there, so a higher one may be the true one. At a charge of +1 and +3 it has moved so far that it is really an interstitial beside a vacancy. Only the nearest neighbours are listed, so longer bonds may be left out."]}, "run_times": {"this_property": ["Our DFT code, r²SCAN single point, 2 runs (20 atoms): 25 s (20 k-points) and 49 s (84 k-points) on 4 vCPUs (AMD EPYC).", "Our DFT code, r²SCAN single point with band energies, 2 runs (20 atoms, 20 k-points): 19 s (bands at 18 k-points) and 28 s (bands at 59 k-points) on 16 vCPUs (AMD EPYC).", "Our DFT code, r²SCAN single point with band energies, 2 runs (20 atoms): 31 s (20 k-points, bands at 7 k-points) and 41 s (63 k-points, bands at 4 k-points) on 4 vCPUs (AMD EPYC).", "Our DFT code, HSE06 single point with band energies (20 atoms, 32 k-points, bands at 3 k-points): 3.5 min on 32 vCPUs (AMD EPYC).", "Our DFT code, r²SCAN DFPT Γ-point phonons, permittivity and Born charges with their ground state (20 atoms, 40 k-points, further k-points of its own for the field's response): 5.7 min on 16 vCPUs (AMD EPYC).", "pydefect, finite-size charge corrections, 30 runs: 2 to 4 s each on 4 vCPUs, summing to 76 s.", "Its runs, timed or not, include those on the perfect crystal, and the semilocal search for the defect's structures."]}}